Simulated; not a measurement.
{"formula": "In3Sn", "space_group": "P4/mmm", "property": "electric field gradients and quadrupole couplings", "method": {"name": "r²SCAN", "program": "dft", "known_error": "In our tests on 74 crystals, 83 quadrupole couplings of various elements lay typically 10% from the measured ones, and within 25% four times in five, though small ones can be far off."}, "notes": ["The gradients are for atoms at rest. Vzz is the tensor's principal value of largest size. A coupling is the size of eQVzz/h, for the isotope's tabulated quadrupole moment Q (Stone, IAEA, INDC(NDS)-0833, 2021). A site's number counts its element's sites in the structure's order.", "Spin–orbit coupling is left out, which can move the gradients at and beside In and Sn. In our tests it moved some heavy elements' by next to nothing, and Bi's in Bi₂Se₃ by over half.", "The remaining notes are on the crystal's structure and ground state.", "r²SCAN puts grey tin, the reference for Sn, about 0.1 eV per atom too far below white tin, the metal (against the real difference in Mehl et al., arXiv:2010.07168). So a metal's formation energy can be about 0.1 eV too high for each Sn atom, as our fit to measured intermetallics also finds, with a wide scatter. That changes its energy above the hull only where elemental Sn is a competing phase."], "caution": "Some of these results are doubtful; see the notes after them.", "values": {"sites": {"In1": {"Vzz_1e21_V_per_m2": -1.68, "asymmetry": 0.0, "Vzz_axis": "along c", "isotope": "115In", "quadrupole_coupling_size_MHz": 31.5, "highest_NQR_line_MHz": 5.24}, "In2": {"Vzz_1e21_V_per_m2": -2.26, "asymmetry": 0.79, "Vzz_axis": "along c", "isotope": "115In", "quadrupole_coupling_size_MHz": 42.3, "highest_NQR_line_MHz": 6.68}, "Sn": {"Vzz_1e21_V_per_m2": -2.38, "asymmetry": 0.0}}}, "structure": {"cell": {"a": 4.88, "c": 4.458}, "sites": [["In", "1a", 0, 0, 0], ["In", "2e", 0, 0.5, 0.5], ["Sn", "1c", 0.5, 0.5, 0]], "relaxed_in": "r²SCAN", "starting_structure": "a calculated one from the Alexandria database"}, "ground_state": {"method": "r²SCAN", "program": "dft", "energy_above_hull_meV_per_atom": 59, "magnetic_order": "none"}, "notes_on_the_results": {"notes": ["At In1, a coarser mesh of k-points changes the gradient by 7%.", "By Löwdin's projections, In1's p orbital along the axis of Vzz holds 0.58 electrons, and the two across it 0.55 each on average; In2's p orbital along the axis of Vzz holds 0.58 electrons, and the two across it 0.55 each on average. These counts move charge from anions to cations, so they compare only between sites with like neighbours, and to about 0.03 electron. In our tests an imbalance of under 0.2 electron followed the gradient poorly.", "At Sn, a coarser mesh of k-points may change the gradient by up to a quarter, or by 0.04 × 10²¹ V/m² where it is small.", "The remaining notes are on the crystal's structure and ground state.", "The crystal's relaxation began in space group Pmmm with 4 atoms in the primitive cell, and ended within 0.03 Å of the higher symmetry of space group P4/mmm."]}, "run_times": {"this_property": ["r²SCAN single point with electric field gradients (4 atoms, 9,216 k-points): 12 s on 16 vCPUs (AMD EPYC).", "r²SCAN single point with electric field gradients (4 atoms, 3,718 k-points): 20 s on 4 vCPUs (AMD EPYC).", "r²SCAN single point (4 atoms, 1,960 k-points): 19 s on 4 vCPUs (AMD EPYC).", "Together these used 5.8 vCPU-minutes."]}}